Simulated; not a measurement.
{"formula": "BaAg3Te3", "space_group": "P6_3/m", "property": "Bader charges", "method": {"name": "r²SCAN+rVV10, with Bader's analysis of the density", "program": "our DFT code", "known_error": "In our tests on over 100 crystals, our DFT code's and VASP's mean charges of an element differed by 0.01 e in the median, and by about 0.3 e at most, in perchlorates, where our DFT code's match a calculation with all the electrons."}, "notes": ["A Bader charge is not an oxidation state: in a salt it's usually smaller, and in an alloy it also counts how the atoms share the space.", "Our own script averages the atoms' charges, and gives any maximum of the density on a bond between two like atoms of a non-metal or metalloid to those atoms.", "Electrons between the atoms, as in an electride, count as an atom's unless the density has a maximum there.", "The values leave out spin–orbit coupling."], "values": {"mean_charges_e": {"Ag": 0.02, "Ba": 1.37, "Te": -0.48}, "mean_basin_volumes_Å3": {"Ag": 21.7, "Ba": 27.2, "Te": 39.3}}, "structure": {"cell": {"a": 10.642, "c": 4.638}, "sites": [["Ag", "6h", 0.4301, 0.0428, 0.25], ["Ba", "2c", "1/3", "2/3", 0.25], ["Te", "6h", 0.3812, 0.2791, 0.25]], "relaxed_in": "r²SCAN+rVV10", "starting_structure": "a calculated one from the Alexandria database"}, "ground_state": {"method": "r²SCAN+rVV10", "program": "our DFT code", "energy_above_hull_meV_per_atom": 103, "magnetic_order": "none"}, "notes_on_the_results": {"notes": ["The basins leave out 8% of the cell, where the density is under 0.001 electrons per bohr³."]}, "run_times": {"this_property": ["Our DFT code, r²SCAN+rVV10 single point with Bader charges (14 atoms, 275 k-points): 21 s on 16 vCPUs (Intel Xeon)."]}}